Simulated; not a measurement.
{"formula": "La2Pd3ZnSn4", "space_group": "P-4m2", "property": "plasma frequency and Fermi velocity", "method": {"name": "r²SCAN", "program": "The DFT code and BoltzTraP2 26.3.1", "known_error": "In our tests on 28 metals, its plasma frequencies missed the measured ones by 13% in the median and were mostly too high, most of all in the magnets Fe and FeSn, at 1.7 and 2.6 times the measured."}, "notes": ["BoltzTraP2 interpolated the bands from 228 irreducible k-points. The sums over the Fermi surface are at 300 K, without spin–orbit coupling. The plasma frequency is Drude's, unscreened. All electrons are taken to have one mean free path λ, which isn't calculated. Correlations that make electrons heavier are left out."], "structure": {"cell": {"a": 4.55, "c": 11.004}, "sites": [["La", "2g", 0, 0.5, 0.2438], ["Pd", "1a", 0, 0, 0], ["Pd", "2g", 0, 0.5, 0.6298], ["Zn", "1b", 0.5, 0.5, 0], ["Sn", "1c", 0.5, 0.5, 0.5], ["Sn", "1d", 0, 0, 0.5], ["Sn", "2g", 0, 0.5, 0.868]], "relaxed_in": "r²SCAN", "starting_structure": "a calculated one from the Alexandria database"}, "values": {"plasma_frequency_eV": 4.5, "rms_fermi_velocity_1e5_m_per_s": 6.57, "resistivity_times_mean_free_path_1e-16_ohm_m2": 16.9, "lowest_plasma_frequency_eV": 3.35, "highest_plasma_frequency_eV": 4.98, "resistivity_times_mean_free_path_along_best_axis_1e-16_ohm_m2": 13.8, "resistivity_times_mean_free_path_along_worst_axis_1e-16_ohm_m2": 30.5}, "ground_state": {"method": "r²SCAN", "program": "dft", "energy_above_hull_meV_per_atom": 7, "magnetic_order": "none"}, "notes_on_the_results": {"notes": ["The plasma frequency is 4.98 eV in the ab plane and 3.35 along c, with a root mean square of 4.50. On their own k-mesh, these sums have 0.41 states per eV and atom at the Fermi level.", "The resistivity times λ is 13.8 × 10⁻¹⁶ Ω m² in the ab plane and 30.5 along c, with a harmonic mean of 16.9."]}, "run_times": {"this_property": ["r²SCAN single point with band energies (10 atoms, 196 k-points, bands at 40 k-points): 31 s on 4 vCPUs (AMD EPYC).", "r²SCAN single point with band energies, 4 runs (10 atoms, 196 k-points): from 17 s (bands at 105 k-points) to 41 s (bands at 320 k-points) on 16 vCPUs (AMD EPYC), summing to 1.9 min.", "BoltzTraP2, band interpolation and Boltzmann transport, 3 runs (10 atoms, 5 bands): from 5 s (40 irreducible k-points) to 6 s (228 irreducible k-points) on 4 vCPUs (AMD EPYC), summing to 17 s.", "Together these used 34 vCPU-minutes."]}}